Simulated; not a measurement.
{"material": "amorphous Zr₅₇Ir₂₆Ta₁₇", "nominal_atomic_percent": {"Ir": 26.0, "Ta": 17.0, "Zr": 57.0}, "how_its_cells_were_made": "The learned potential PET-MAD-S 1.6 cooled 6 melts of about 100 atoms (starting temperature 2500 to 2800 K) at 20 to 22 K/ps, with its pressure corrected to DFT's, to 45% of their starting temperature, and then to 300 K in a few ps. VASP, in r²SCAN at one k-point, without spin, then relaxed each glass's atoms and volume at 0 K. So fast a quench leaves more disorder than a real glass has, and the composition may really crystallise or unmix.", "cell": "Number 6 of 6. One cell's values scatter about the glass's.", "atoms_in_the_cell": {"Ir": 27, "Ta": 17, "Zr": 58}, "structure": {"method": "A learned potential's quench, relaxed in r²SCAN by VASP.", "cubic_cell_side_angstrom": 12.684, "positions_angstrom": {"Ir": [[2.64, 1.12, 2.21], [3.44, 3.04, 10.35], [4.59, 8.18, 5.82], [3.19, 12.26, 4.85], [10.17, 4.36, 2.01], [12.16, 0.91, 8.14], [3.6, 5.32, 6.67], [9.8, 8.67, 8.33], [1.46, 9.92, 8.45], [4.04, 8.66, 2.92], [8.63, 8.28, 12.64], [8.11, 0.47, 2.69], [7.79, 4.06, 9.67], [7.89, 1.75, 11.37], [4.85, 8.69, 10.75], [6.59, 11.42, 7.57], [9.24, 12.05, 10.68], [9.8, 1.63, 6.75], [2.57, 4.13, 2.73], [5.83, 5.03, 0.48], [9.53, 10.14, 5.52], [5.03, 3.1, 6.15], [12.0, 4.87, 10.58], [6.29, 11.07, 2.3], [10.86, 9.65, 1.06], [0.47, 1.24, 0.19], [7.57, 6.76, 8.32]], "Ta": [[3.23, 0.98, 12.34], [11.17, 12.24, 6.06], [6.25, 7.42, 3.84], [11.83, 3.64, 0.1], [5.79, 3.14, 11.43], [0.12, 9.27, 11.87], [7.33, 2.7, 5.18], [10.09, 9.42, 10.79], [12.52, 2.07, 5.67], [11.1, 4.74, 4.82], [12.64, 7.18, 4.82], [3.84, 0.57, 9.52], [4.44, 2.93, 1.39], [2.4, 8.26, 10.15], [1.16, 6.58, 12.13], [8.33, 5.06, 4.1], [11.71, 6.28, 7.19]], "Zr": [[2.12, 9.74, 4.94], [7.3, 9.27, 9.95], [9.88, 2.22, 3.92], [7.42, 1.76, 8.11], [3.98, 5.94, 11.31], [8.39, 11.04, 0.31], [5.3, 4.56, 3.68], [2.82, 2.32, 4.64], [11.02, 6.88, 12.61], [5.48, 1.05, 3.55], [2.02, 3.77, 12.58], [6.14, 0.62, 0.52], [8.31, 9.48, 3.08], [11.95, 11.14, 9.2], [10.57, 12.09, 2.6], [9.13, 4.25, 7.06], [12.06, 3.69, 8.16], [0.66, 12.5, 4.05], [0.81, 8.32, 2.05], [10.16, 1.92, 9.79], [4.9, 0.57, 6.68], [4.73, 11.07, 11.88], [3.59, 6.25, 1.51], [9.44, 7.25, 5.8], [8.01, 12.37, 5.3], [2.96, 6.63, 4.36], [7.45, 3.07, 1.95], [0.29, 5.45, 2.37], [5.27, 10.59, 4.81], [1.9, 11.46, 10.85], [9.01, 4.18, 12.07], [3.64, 11.29, 2.19], [0.09, 2.45, 2.68], [6.03, 8.68, 0.83], [2.54, 2.61, 7.71], [7.88, 6.28, 1.55], [6.6, 12.35, 10.16], [2.9, 8.95, 0.21], [6.94, 6.43, 11.09], [4.21, 10.32, 8.21], [4.86, 7.24, 8.49], [7.15, 8.98, 6.69], [1.18, 4.65, 5.72], [1.94, 7.55, 7.17], [10.47, 7.12, 2.85], [1.71, 12.29, 7.26], [9.17, 11.39, 8.14], [1.9, 5.26, 9.25], [0.8, 1.82, 10.32], [5.27, 4.27, 8.69], [11.5, 12.0, 11.98], [9.77, 6.07, 9.6], [12.32, 7.62, 9.61], [0.79, 11.36, 1.28], [6.42, 5.7, 6.21], [11.96, 9.32, 6.77], [11.55, 9.79, 3.82], [9.83, 1.47, 0.58]]}}, "density": {"method": "The volume that VASP's r²SCAN gave after the learned potential's quench.", "known_error": "Against 31 measured amorphous metals it was 3% high on average, and its root-mean-square error in a change was 9%.", "g_per_cm3": 11.0}, "resistivity": {"method": "Calculated by the Kubo–Greenwood formula, in r²SCAN without spin, by our plane-wave PAW DFT code, at 500 eV on a shifted 3×3×3 mesh. The formula's delta function is broadened to a half-width of 0.1 eV at 1/e of its height. The conductivity is averaged over the axes. The structure is VASP's relaxed one, with no thermal motion, so the temperature enters only by the Fermi function. Spin–orbit coupling, localisation beyond the cell, and a real sample's impurities, voids and surfaces are left out.", "known_error": "It narrowly missed our bar on 93 measured amorphous metals with under 40% of Mn, Fe and Co. It was about 10% low on average, and the root-mean-square error of the logarithm was 26% (32% among films), against 53% for one constant. By a split made afterwards, the 71 that are based on transition metals give 21% against 28%, with 83% of clearly different pairs in the right order, where our bar is 85%. All ten that measure over 300 µΩ cm came out at 0.4 to 0.7 of that. Only one of the 93 held nitrogen, and none was a boride or phosphide of an early transition metal.", "at_300_k_microohm_cm": 160.0, "at_other_broadenings_microohm_cm": {"0.05 eV": 174.0, "0.2 eV": 154.0, "0.4 eV": 147.0}, "notes_on_the_results": {"cautions": ["Among the checked alloys that were calculated at 100 to 200 µΩ cm, one constant did as well as this method (22%), so a small difference from another such alloy may not be real."]}}, "density_of_states": {"method": "Our sums over the same levels, in r²SCAN without spin, by our plane-wave PAW DFT code, each broadened by exp(−x²/s²) with s = 0.15 eV, and counting both spins.", "known_error": "It wasn't checked against measurements. A measured Sommerfeld coefficient is larger than the bare one, by the electrons' coupling to vibrations and spins.", "at_the_fermi_level_per_ev_and_atom": 0.88}, "run_times": ["r²SCAN ground state and Kubo–Greenwood sums in our DFT code (102 atoms): 483 s on 16 vCPUs (AMD EPYC)."]}